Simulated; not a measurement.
{"material": "amorphous La₆₄Hf₃₀Zr₆ oxide", "family": "amorphous high-κ oxides", "design": {"base": "La", "second": "Hf", "second_percent": 30, "third": "Zr", "third_percent": 6, "fourth": null, "fourth_percent": 0, "nitrogen": 0}, "nominal_atomic_percent": {"Hf": 11.19, "La": 23.88, "O": 62.69, "Zr": 2.24}, "method": "One cell of this glass, which learned potentials quenched from the melt and DFT then relaxed. One cell's values scatter about the glass's. Springs kept the hot anions from pairing. So fast a quench leaves more disorder than a real glass has, and the composition may really crystallise or unmix. VASP then calculated the cells in r²SCAN+rVV10 at one k-point, without spin. A learned potential proposes how the ions follow a strain or a field, and directions in which it slides are pinned. That can leave one cell's modulus a fifth too high. The moduli are Voigt's averages, an upper bound. Neighbours are counted within 1.32 times the cation's usual distance to its three nearest anions, and their means are over the cations. The mean bond length averages each kind of bond's median. The formation energy is from the elements' crystals and molecules, with no correction. The electrons' responses are plain r²SCAN's. The spectrum is of independent electrons on a finer mesh, with the empty bands raised by HSE06's shift. Tauc's line is fitted where α is 30,000 to 200,000 per cm, and no gap is given where it ends well below the cells' lowest transitions. The index is at 633 nm, from ε∞ in a finite field, with that spectrum's dispersion.", "check_against_measurements": {"summary": "Against measurements on dense films and bulk glasses of oxides and oxynitrides, this method's mean error, and its root-mean-square error in a change, were: density 1% low and 5% (45 cases); Young's modulus 18% low and 21% (29 cases); index 1% high and 3% (34 cases); dielectric constant κ 3% low and 37% (76 cases); Tauc gap 13% low and 23% (31 cases, and 1 with no value). Over amorphous materials of all sorts, they were 1% high and 2% for 50 bond lengths, and 1% high and 13% for 53 coordination numbers. No formation energy or thermal conductivity was compared.", "properties": {"density": {"bar": "met", "least_change_taken_as_resolved": "12%"}, "Young's modulus": {"bar": "missed, with an error in a change of 21% (23% among films), against a bar of 11% and 64% for predicting no change", "least_change_taken_as_resolved": "26%"}, "refractive index": {"bar": "missed, with an error in a change of 4.1% among films, against a bar of 3.5% and 19% for predicting no change", "least_change_taken_as_resolved": "7%"}, "dielectric constant κ": {"bar": "missed, with an error in a change of 37% (45% among films), against a bar of 15% and 90% for predicting no change", "least_change_taken_as_resolved": "57%"}, "Tauc gap": {"bar": "missed, with an error in a change of 23%, against a bar of 9% and 39% for predicting no change", "least_change_taken_as_resolved": "26%"}, "mean bond length": {"bar": "missed, with an error in a change of 2.7% among films, against a bar of 2% and 22% for predicting no change", "least_change_taken_as_resolved": "4%"}, "mean coordination number": {"bar": "missed, with an error in a change of 13% (15% among films), against a bar of 10% and 69% for predicting no change", "least_change_taken_as_resolved": "17%"}}}, "known_limit": "In the comparison with measurements, five of nine films with much La or Zr had a calculated κ of 1.6 to 1.8 times the measured one, though two of LaLuO₃ had a third too little. So a rise in κ that comes from adding either may not be real.", "atoms_in_the_cell": {"Hf": 12, "La": 24, "O": 64, "Zr": 2}, "density_g_per_cm3": 7.17, "youngs_modulus_gpa": 98.656, "mean_coordination": 6.632, "mean_bond_length_angstrom": 2.351, "formation_energy_ev_per_atom": -3.735, "static_dielectric_constant": 25.648, "refractive_index": 2.082, "tauc_gap_ev": 5.17, "bulk_modulus_gpa": 95.179, "shear_modulus_gpa": 37.166, "electronic_dielectric_constant": 4.202, "hse06_gap_between_levels_at_gamma_ev": 4.797, "failures": [], "structure_from_the_learned_potential": {"cubic_cell_side_angstrom": 11.607, "positions_angstrom": {"Hf": [[4.68, 8.847, 8.764], [8.388, 1.239, 7.369], [7.691, 7.267, 9.214], [7.536, 3.851, 8.983], [4.891, 5.421, 8.134], [0.204, 6.062, 2.829], [2.537, 0.947, 7.118], [7.296, 10.7, 9.519], [6.89, 6.775, 5.917], [8.144, 9.799, 6.382], [2.181, 10.789, 9.747], [1.785, 8.892, 6.844]], "La": [[2.166, 3.259, 11.582], [1.847, 4.673, 5.691], [10.974, 2.931, 2.197], [2.37, 8.996, 3.364], [5.842, 3.058, 5.238], [1.769, 6.348, 9.293], [4.462, 10.551, 0.72], [10.182, 5.613, 10.842], [10.797, 9.615, 9.03], [5.17, 6.617, 11.453], [0.055, 2.684, 8.51], [4.752, 1.614, 9.68], [8.275, 0.331, 3.196], [4.911, 10.663, 5.963], [11.421, 11.524, 5.504], [9.695, 3.518, 5.362], [3.127, 1.429, 3.619], [0.426, 11.352, 1.256], [10.527, 6.725, 6.729], [8.054, 5.658, 2.854], [6.33, 2.881, 1.415], [8.475, 9.195, 0.534], [3.596, 5.435, 2.461], [6.057, 8.64, 3.123]], "O": [[4.223, 1.332, 5.983], [2.022, 6.479, 3.771], [5.872, 11.375, 10.717], [7.592, 3.206, 10.889], [8.514, 8.018, 2.601], [6.349, 9.99, 7.854], [7.754, 3.105, 6.914], [11.373, 4.422, 6.968], [10.226, 1.444, 3.882], [0.487, 10.394, 10.796], [4.032, 6.99, 9.292], [6.197, 6.53, 4.058], [8.977, 10.913, 7.889], [6.669, 8.848, 5.394], [3.633, 9.471, 10.43], [5.415, 1.619, 3.214], [6.378, 5.546, 9.687], [1.442, 1.912, 5.741], [6.017, 5.171, 1.606], [8.277, 6.891, 11.209], [4.189, 7.901, 1.828], [1.332, 4.723, 1.727], [0.577, 4.427, 10.087], [8.544, 5.775, 5.439], [0.321, 10.172, 3.624], [7.427, 0.231, 5.838], [1.335, 6.953, 6.694], [9.32, 2.549, 9.087], [8.766, 5.485, 8.763], [7.732, 3.436, 3.782], [10.179, 5.228, 1.693], [0.05, 7.929, 1.982], [3.723, 11.139, 8.272], [9.816, 10.458, 1.943], [3.59, 3.742, 4.125], [6.084, 7.231, 7.803], [8.628, 1.821, 1.404], [3.853, 8.695, 6.88], [11.002, 2.023, 11.454], [0.936, 0.026, 8.186], [6.217, 8.585, 10.185], [9.315, 10.096, 4.787], [8.622, 9.036, 9.7], [1.699, 8.899, 8.773], [5.563, 3.515, 8.482], [11.042, 7.173, 9.358], [2.501, 10.74, 1.956], [8.859, 11.347, 10.766], [11.353, 9.274, 6.726], [7.091, 1.073, 8.884], [4.409, 10.092, 3.826], [2.208, 10.678, 5.762], [6.833, 10.35, 1.725], [2.872, 0.484, 11.042], [10.772, 7.165, 4.35], [8.504, 7.959, 7.205], [4.441, 2.648, 0.174], [2.987, 4.977, 7.767], [2.546, 2.209, 8.642], [5.63, 5.208, 6.289], [1.429, 1.855, 2.01], [11.463, 4.428, 4.107], [10.248, 1.629, 6.733], [3.272, 5.37, 11.478]], "Zr": [[10.344, 8.867, 3.321], [9.078, 1.686, 11.023]]}}, "structure_relaxed_by_dft": {"cubic_cell_side_angstrom": 11.567, "positions_angstrom": {"Hf": [[4.65, 8.847, 8.737], [8.349, 1.241, 7.349], [7.656, 7.242, 9.174], [7.501, 3.834, 8.943], [4.851, 5.406, 8.109], [0.208, 6.042, 2.801], [2.54, 0.929, 7.106], [7.281, 10.674, 9.495], [6.853, 6.756, 5.904], [8.113, 9.774, 6.363], [2.169, 10.745, 9.75], [1.774, 8.863, 6.818]], "La": [[2.128, 3.197, 11.524], [1.85, 4.651, 5.649], [10.928, 2.921, 2.196], [2.359, 8.924, 3.309], [5.8, 3.045, 5.196], [1.75, 6.314, 9.278], [4.471, 10.573, 0.76], [10.104, 5.529, 10.779], [10.764, 9.58, 9.013], [5.129, 6.617, 11.391], [0.081, 2.681, 8.434], [4.727, 1.61, 9.654], [8.221, 0.329, 3.188], [4.905, 10.627, 5.931], [11.371, 11.496, 5.493], [9.648, 3.51, 5.341], [3.13, 1.322, 3.582], [0.425, 11.328, 1.261], [10.484, 6.699, 6.714], [8.038, 5.646, 2.858], [6.342, 2.877, 1.393], [8.474, 9.15, 0.525], [3.589, 5.377, 2.426], [6.026, 8.588, 3.106]], "O": [[4.221, 1.336, 5.986], [2.025, 6.451, 3.746], [5.88, 11.367, 10.717], [7.658, 3.263, 10.872], [8.481, 7.989, 2.609], [6.336, 9.972, 7.823], [7.702, 3.097, 6.877], [11.324, 4.427, 6.929], [10.193, 1.42, 3.862], [0.487, 10.314, 10.795], [4.001, 6.988, 9.252], [6.157, 6.496, 4.052], [8.938, 10.887, 7.87], [6.642, 8.821, 5.362], [3.626, 9.458, 10.445], [5.426, 1.532, 3.158], [6.347, 5.531, 9.643], [1.413, 1.941, 5.801], [5.992, 5.169, 1.597], [8.238, 6.862, 11.164], [4.157, 7.876, 1.814], [1.318, 4.706, 1.698], [0.552, 4.397, 10.042], [8.5, 5.749, 5.414], [0.342, 10.128, 3.64], [7.387, 0.232, 5.81], [1.342, 6.936, 6.644], [9.302, 2.542, 9.033], [8.709, 5.47, 8.676], [7.711, 3.394, 3.733], [10.135, 5.206, 1.67], [0.092, 7.921, 1.98], [3.733, 11.089, 8.277], [9.806, 10.413, 1.936], [3.605, 3.701, 4.093], [6.042, 7.223, 7.782], [8.613, 1.793, 1.383], [3.837, 8.676, 6.846], [11.005, 2.013, 11.41], [0.928, 0.018, 8.18], [6.188, 8.581, 10.149], [9.287, 10.063, 4.769], [8.586, 9.0, 9.655], [1.712, 8.867, 8.746], [5.52, 3.497, 8.464], [10.98, 7.143, 9.317], [2.507, 10.78, 2.006], [8.881, 11.295, 10.704], [11.31, 9.247, 6.707], [7.082, 1.112, 8.897], [4.392, 10.068, 3.794], [2.218, 10.689, 5.772], [6.82, 10.288, 1.71], [2.796, 0.514, 11.039], [10.722, 7.121, 4.321], [8.456, 7.931, 7.172], [4.433, 2.628, 0.198], [2.951, 4.946, 7.743], [2.541, 2.18, 8.658], [5.584, 5.191, 6.269], [1.43, 1.86, 2.04], [11.419, 4.413, 4.077], [10.194, 1.631, 6.696], [3.247, 5.344, 11.392]], "Zr": [[10.312, 8.843, 3.322], [9.086, 1.681, 10.969]]}}, "run_times": ["melt and quench on the learned potential PET-MAD-S 1.6, 6 runs (99 to 102 atoms): 8,058 to 12,116 s each on 4 vCPUs (AMD EPYC).", "r²SCAN+rVV10 relaxation in VASP, 6 runs (99 to 102 atoms): 563 to 4,730 s each on 16 vCPUs (AMD EPYC, Intel Xeon).", "r²SCAN response to a field in VASP, 4 runs (99 to 102 atoms): 2,339 to 3,613 s each on 16 vCPUs (AMD EPYC, Intel Xeon).", "r²SCAN+rVV10 force constants in VASP, 4 runs (99 to 102 atoms): 1,072 to 2,359 s each on 16 vCPUs (AMD EPYC, Intel Xeon).", "r²SCAN+rVV10 elastic constants in VASP, 6 runs (99 to 102 atoms): 1,625 to 3,120 s each on 16 vCPUs (AMD EPYC, Intel Xeon).", "HSE06 levels in VASP, 4 runs (99 to 102 atoms): 391 to 608 s each on 16 vCPUs (AMD EPYC, Intel Xeon).", "r²SCAN optical spectrum in VASP, 4 runs (99 to 102 atoms): 1,141 to 1,462 s each on 16 vCPUs (AMD EPYC, Intel Xeon)."]}